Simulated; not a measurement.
{"formula": "Ba6Pd2TlBr3", "space_group": "C2/m", "property": "electric field gradients and quadrupole couplings", "method": {"name": "r²SCAN+rVV10", "program": "dft", "known_error": "In our tests on 74 crystals, 83 quadrupole couplings of various elements lay typically 10% from the measured ones, and within 25% four times in five, though small ones can be far off."}, "notes": ["The gradients are for atoms at rest. Vzz is the tensor's principal value of largest size. A coupling is the size of eQVzz/h, for the isotope's tabulated quadrupole moment Q (Stone, IAEA, INDC(NDS)-0833, 2021). A site's number counts its element's sites in the structure's order.", "Spin–orbit coupling is left out, which can move the gradients at and beside Tl. In our tests it moved some heavy elements' by next to nothing, and Bi's in Bi₂Se₃ by over half.", "We haven't compared a gradient at Tl with measurement, so the known error doesn't cover it."], "caution": "Some of these results are doubtful; see the notes after them.", "structure": {"cell": {"a": 21.281, "b": 4.561, "c": 9.946, "beta": 108.58}, "sites": [["Ba", "4i", 0.1661, 0, 0.1044], ["Ba", "4i", 0.1763, 0, 0.5605], ["Ba", "4i", 0.4916, 0, 0.7434], ["Pd", "4i", 0.3329, 0, 0.6672], ["Tl", "2a", 0, 0, 0], ["Br", "2c", 0, 0, 0.5], ["Br", "4i", 0.334, 0, 0.1722]], "relaxed_in": "r²SCAN+rVV10", "starting_structure": "a calculated one from the Alexandria database"}, "values": {"sites": {"Ba1": {"Vzz_1e21_V_per_m2": -4.66, "asymmetry": 0.63, "isotope": "137Ba", "quadrupole_coupling_size_MHz": 26.6, "highest_NQR_line_MHz": 14.2}, "Ba2": {"Vzz_1e21_V_per_m2": -1.71, "asymmetry": 0.51, "isotope": "137Ba", "quadrupole_coupling_size_MHz": 9.74, "highest_NQR_line_MHz": 5.08}, "Ba3": {"Vzz_1e21_V_per_m2": 5.97, "asymmetry": 0.37, "isotope": "137Ba", "quadrupole_coupling_size_MHz": 34.1, "highest_NQR_line_MHz": 17.4}, "Pd": {"Vzz_1e21_V_per_m2": null}, "Tl": {"Vzz_1e21_V_per_m2": -39.1, "asymmetry": 0.79}, "Br1": {"Vzz_1e21_V_per_m2": -2.33, "asymmetry": 0.27, "Vzz_axis": "at 45° to its shortest bond (to Ba)", "isotope": "79Br", "quadrupole_coupling_size_MHz": 17.4, "highest_NQR_line_MHz": 8.81}, "Br2": {"Vzz_1e21_V_per_m2": 1.7, "asymmetry": 0.7, "Vzz_axis": "at 66° to its shortest bond (to Ba)", "isotope": "79Br", "quadrupole_coupling_size_MHz": 12.7, "highest_NQR_line_MHz": 6.83}}}, "ground_state": {"method": "r²SCAN+rVV10", "program": "dft", "energy_above_hull_meV_per_atom": 52, "magnetic_order": "none"}, "notes_on_the_results": {"notes": ["In 10²¹ V/m², Vzz comes out as −1.19 (asymmetry 0.82) at Pd. That isn't given as a value, since it's what is left of large parts that cancel, on which our codes have disagreed.", "By Löwdin's projections, Br1's p orbital along the axis of Vzz holds 1.80 electrons, and the two across it 1.80 each on average; Br2's p orbital along the axis of Vzz holds 1.81 electrons, and the two across it 1.81 each on average. These counts move charge from anions to cations, so they compare only between sites with like neighbours, and to about 0.03 electron. In our tests an imbalance of under 0.2 electron followed the gradient poorly.", "At Ba1, Ba2, Ba3 and Tl, a coarser mesh of k-points may change the gradient by up to a quarter, or by 0.04 × 10²¹ V/m² where it is small.", "Where the asymmetry is near 1, Vzz's sign and axis say little."]}, "run_times": {"this_property": ["r²SCAN+rVV10 single point with electric field gradients, 2 runs (12 atoms): 12 s (192 k-points) and 20 s (450 k-points) on 16 vCPUs (AMD EPYC).", "r²SCAN+rVV10 single point (12 atoms, 192 k-points): 14 s on 16 vCPUs (AMD EPYC).", "Together these used 12 vCPU-minutes."]}}